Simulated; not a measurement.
{"formula": "WFeP", "space_group": "Pnma", "property": "altermagnetism and spin splitting", "method": {"name": "r²SCAN", "program": "dft", "known_error": "Its classing of a given order agreed with a second analysis for all 137 antiferromagnets in our tests, so it is as sure as the calculated order and structure."}, "notes": ["The values leave out spin–orbit coupling.", "The remaining notes are on the crystal's structure and ground state.", "r²SCAN puts the magnetic metals Cr, Fe and Co too low in energy beside many of their compounds, so one that has been made can seem unstable, most of all where that element is among its competing phases."], "caution": "Some of these results are doubtful; see the notes after them.", "values": {"is_altermagnet": false, "largest_spin_moment_within_a_sphere_μB": 0.17, "best_other_order_less_best_altermagnet_meV_per_magnetic_atom": -2.2}, "structure": {"cell": {"a": 5.871, "b": 3.638, "c": 6.68}, "sites": [["W", "4c", 0.0274, 0.25, 0.1703], ["Fe", "4c", 0.1403, 0.25, 0.5643], ["P", "4c", 0.2724, 0.25, 0.8777]], "relaxed_in": "r²SCAN", "starting_structure": "a calculated one, made by putting other elements into a structure from the Materials Project or the Crystallography Open Database and relaxing it with the learned potential PET-OMat"}, "ground_state": {"method": "r²SCAN", "program": "dft", "energy_above_hull_meV_per_atom": 24, "magnetic_order": "antiferromagnetic", "kind_of_order_is_decided_in_this_method": false}, "notes_on_the_results": {"notes": ["In the calculated order, spins are opposed in all of the W–W pairs at 2.93 Å and in all at 3.12 Å. The real crystal's pattern can be another.", "It isn't an altermagnet, since an inversion takes one spin's atoms to the other's, which makes the two spins' bands the same at every k-point. Of the orders that were searched, the best altermagnet lies within 4 meV per W of it, which is too close to rank. That compares the best order of each sort on the structure and k-points of the search's rougher runs, and so leaves out what each gains by relaxing.", "The remaining notes are on the crystal's structure and ground state.", "The magnetic order is undecided, since the lowest states are too close to rank with confidence. DFT often gives a metal weak moments that the real one lacks, so this one's may not be real."]}}